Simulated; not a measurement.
{"formula": "BaMoN3", "space_group": "C2/m", "property": "electronic permittivity and Born charges", "method": {"name": "HSE06 perturbation theory, with the ions held, on the structure from r²SCAN", "program": "dft", "known_error": "In our tests of HSE06 on 19 crystals without moments, the electronic permittivity was typically 2% from the measured one, and at worst 35% too low."}, "notes": ["The indices and the reflectance, at normal incidence, hold well below the gap and above the vibrations, and the polarisability is by Clausius and Mossotti's relation. A single permittivity is a mean over directions, and the single index and the reflectance follow from the mean electronic permittivity. The principal indices are listed lowest first, and the birefringence is their spread.", "Tensors have x along a and y in the plane of a and b, and a Born tensor is that of the atom at its site's listed position, with a row for each direction of the field. An element's sites are numbered in the structure's order.", "The structure's stability wasn't tested in HSE06."], "caution": "Some of these results are doubtful; see the notes after them.", "structure": {"cell": {"a": 13.652, "b": 3.895, "c": 6.54, "beta": 105.31}, "sites": [["Ba", "4i", 0.1051, 0, 0.3149], ["Mo", "4i", 0.3388, 0, 0.1214], ["N", "4i", 0.1886, 0, 0.9846], ["N", "4i", 0.3534, 0, 0.3976], ["N", "4i", 0.4705, 0, 0.0646]], "relaxed_in": "r²SCAN", "starting_structure": "a calculated one from the Alexandria database"}, "values": {"electronic_permittivity": 8.94, "refractive_index": 2.99, "principal_refractive_indices": [2.462, 2.646, 3.709], "birefringence": 1.247, "reflectance_below_the_gap": 0.249, "electronic_polarisability_Å3_per_formula_unit": 14.5, "electronic_permittivity_tensor": [[13.6, 0, -1.06], [0, 7.0, 0], [-1.06, 0, 6.21]], "born_charges_e": [{"site": "Ba", "mean": 2.94, "tensor": [[2.24, 0, -0.29], [0, 2.7, 0], [-0.05, 0, 3.87]]}, {"site": "Mo", "mean": 6.83, "tensor": [[10.55, 0, 1.45], [0, 6.24, 0], [-0.68, 0, 3.69]]}, {"site": "N1", "mean": -4.26, "tensor": [[-6.1, 0, -2.9], [0, -5.53, 0], [-0.27, 0, -1.14]]}, {"site": "N2", "mean": -2.82, "tensor": [[-1.46, 0, 0.94], [0, -1.77, 0], [0.61, 0, -5.23]]}, {"site": "N3", "mean": -2.69, "tensor": [[-5.23, 0, 0.79], [0, -1.63, 0], [0.4, 0, -1.2]]}]}, "ground_state": {"method": "r²SCAN", "program": "dft", "energy_above_hull_meV_per_atom": 68, "magnetic_order": "none"}, "notes_on_the_results": {"notes": ["Where the gap without exact exchange is narrow or closed, as it is here, HSE06's electronic permittivity can be far off.", "The remaining notes are on the crystal's structure and ground state.", "At its size, the gap in r²SCAN is typically 20 to 40% too narrow, by our tests, and can be under half the real one."]}, "run_times": {"this_property": ["HSE06 single point (10 atoms, 60 k-points): 20 s on 16 vCPUs (Intel Xeon).", "HSE06 DFPT permittivity and Born charges with their ground state (10 atoms, 60 k-points, further k-points of its own for the field's response): 4.0 min on 16 vCPUs (Intel Xeon).", "Together these used 69 vCPU-minutes."]}}